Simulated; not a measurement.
{"formula": "BaTiO3", "space_group": "R3m", "property": "point defect", "of": {"defect": "interstitial H"}, "method": {"name": "DD-RSH-CAM supercell at one k-point, with the atoms relaxed from where r²SCAN left them after a search in PBEsol, and corrected for its size, with r²SCAN's changes of energy in a larger supercell of 130 atoms", "program": "Our DFT code for the hybrid's energies, with VASP 6.6.1 for the search and the defect's orbitals, our DFT code for the band gap and the permittivities, and pydefect 0.10.1 for the correction", "known_error": "This sort of defect wasn't checked systematically, but donors' levels deeper than 0.1 eV were 0.4 eV from measured ones on average, and anion vacancies' 0.2 eV; those tests had no larger supercell and no relaxation in the hybrid. Those checks against measurement, and any on this hybrid's levels in the notes, took its energies from VASP, and weren't repeated with our DFT code's, which are used here."}, "notes": ["Charges from +1 to −1 were calculated, in a supercell of 60 atoms whose images lie 9.8 Å apart. There, at one mean-value k-point, away from Γ, VASP relaxed 13 defect structures with PBEsol, and then, with r²SCAN, the best at each charge that the defect held. A relaxation stops, often at its first step in the second functional, once it is predicted to gain under 4 meV more in the first or 8 meV in the second, and that gain is counted. One that runs out of steps may have up to 50 meV left. The size correction (after Kumagai and Oba) uses a static permittivity of 24 to 46 by axis.", "Only its likeliest places were calculated, so a lower one may have been missed. Only the nearest neighbours are listed, so longer bonds may be left out.", "The remaining notes are on the crystal's structure and ground state.", "The gap in r²SCAN is typically 20 to 30% too narrow, by our tests."], "structure": {"cell": {"a": 5.68, "c": 6.994}, "sites": [["Ba", "3a", 0, 0, 0], ["Ti", "3a", 0, 0, 0.4865], ["O", "9b", 0.1635, 0.8365, 0.3496]], "relaxed_in": "r²SCAN", "starting_structure": "a measured one from the Crystallography Open Database"}, "values": {"host_band_gap_eV": 5.33, "stable_charges": [1, 0], "further_charges_may_be_stable": true, "transition_levels": [{"charges": "+1/0", "above_valence_band_eV": 3.88, "below_conduction_band_eV": 1.46}], "capture_of_a_carrier": {"charge_before": 0, "captures": "hole", "zero_phonon_line_eV": 3.88, "relaxation_energy_eV": 0.97, "mean_phonon_energy_meV": 80, "huang_rhys_factor": null, "classical_barrier_to_nonradiative_capture_eV": null, "emission_peak_if_radiative_eV": 2.91, "emission_width_at_300_K_eV": 0.68}}, "ground_state": {"method": "r²SCAN", "program": "our DFT code", "energy_above_hull_meV_per_atom": 0, "magnetic_order": "none"}, "notes_on_the_results": {"notes": ["VASP then relaxed the perfect cell and three of the defect's structures in DD-RSH-CAM, on the same lattice. The perfect cell's atoms moved by up to 0.04 Å, which gained 0.33 eV, and the defect's structures were given the same moves beforehand. The valence-band top is the perfect cell's highest level, moved by r²SCAN's step from its k-point to the true top. The gap of 5.33 eV is DD-RSH-CAM's by our DFT code on r²SCAN's structure, plus the 0.37 eV by which relaxing widened it at the cell's k-point. DD-RSH-CAM's share of exact exchange falls from 100% at short range to 19% at long range, which is the inverse of the crystal's electronic permittivity, and is half way between at 0.3 Å. Where a band edge is made of d levels whose shell isn't full, DD-RSH-CAM's gap can be far too wide: by 1 to 3 eV in the monoxides from MnO to NiO (Liu et al., 2020, J. Phys.: Condens. Matter 32, 015502). In our tests it is 0.7 eV too wide in TiO₂, whose shell is empty, and in LiCoO₂, whose cobalt has no moment, it is 6.5 eV where HSE06 gives 4.2. Our DFT code then relaxed each of VASP's DD-RSH-CAM supercells further, with its own PAW files, starting from VASP's spins, and sought no other spin. The hybrid's structures, energies and forces, the potentials for its size corrections and the perfect cell's moves, gain and levels are all our DFT code's. VASP's runs give only the shapes and heights of the defect's orbitals, which decide whether a state counts, and the atoms' shares of the spin.", "With r²SCAN, VASP also relaxed the states that are stable or nearly so in a larger supercell, of 130 atoms whose images lie 12.7 Å apart, and corrected them likewise. That changed their energies by 0.00 eV at +1 and +0.01 eV at 0. DD-RSH-CAM wasn't run in that cell, and its energies at those charges are given the same changes.", "As the Fermi level rises through the gap, the defect's charge goes from +1 to 0. (+1/0) lies 3.88 eV above the valence-band top and 1.46 eV below the conduction-band bottom. No negative state was found to be stable in the gap (but no starting structure put a second electron into the first one's distortion).", "Counting from the valence-band top, the study from r²SCAN's energies, in HSE06's gap of 4.0 eV, has (+1/0) at 3.56 eV. That puts (+1/0) 0.41 eV below HSE06's conduction-band bottom. That study's energy at a charge of 0 isn't plain r²SCAN's, whose self-interaction tends to spread a carrier. The trapped electron's energy is taken from its orbital, as calculated in the same structure without that carrier. Not all of that study's levels are settled. That study's figures are by VASP.", "At a charge of +1, it has 1 O at 0.95 Å. At a charge of 0, with one unpaired electron and 94% of the atoms' spin on one Ti, it has 1 O at 0.95 Å.", "At a charge of −1 it can rearrange, but the best such structure that was found misses being stable by 0.61 eV where it comes nearest: it has 1 Ti at 1.62 Å, 2 O at 1.89 Å and 1 Ba at 2.39 Å.", "With self-interaction taken out, the study in r²SCAN traps an electron 0.41 eV from the conduction-band bottom, at a charge of 0. Methods can differ by half an eV or more on such a carrier, even on one structure.", "At a charge of 0 the defect can capture a hole from the valence-band top, which frees 3.88 eV. The atoms then move, and give 0.97 eV to phonons, so the emission peaks at 2.91 eV. Of that relaxation, 0.06 eV is the correction for the cell's size, mostly for the ions' polarisation beyond it. The motion and its forces are only those within the cell. By the forces that set off that motion, the phonons' mean energy is 80 meV. That makes the band 0.65 eV wide at half its height in the cold, and 0.68 eV at 300 K. The classical barrier to capture and the Huang–Rhys factor are too sensitive to the small forces that were left on the initial structure to be given. Any error in DD-RSH-CAM's gap passes into these energies. Stiff modes rule the phonons' mean energy, so a Huang–Rhys factor made from it would be a lower bound. This hybrid's light wasn't checked against measurement."]}, "run_times": {"this_property": ["Our DFT code, r²SCAN DFPT permittivity and Born charges with their ground state (5 atoms, 128 k-points, 128-point k-mesh for the density and further k-points of its own for the field's response): 5 s on 4 vCPUs (AMD EPYC).", "Our DFT code, RPA@r²SCAN dielectric matrix at one q-point with its ground state (5 atoms, 2×2×2 k-mesh, 585 empty bands, 150 eV screening cutoff): 3 s on 4 vCPUs (AMD EPYC).", "Our DFT code, DD-RSH-CAM single point (5 atoms, 128 k-points): 12 s on 16 vCPUs (AMD EPYC).", "Our DFT code, DD-RSH-CAM's screened stand-in single point with band energies (5 atoms, 128 k-points, bands at 2 k-points): 19 s on 16 vCPUs (AMD EPYC).", "Our DFT code, r²SCAN single point, 2 runs (5 atoms): 6 s (128 k-points) and 8 s (9×9×9 k-mesh) on 4 vCPUs (AMD EPYC).", "Our DFT code, HSE06 single point with band energies (5 atoms, 128 k-points, bands at 2 k-points): 14 s on 16 vCPUs (AMD EPYC).", "Our DFT code, r²SCAN single point with band energies (5 atoms, 250 k-points, bands at 4 k-points): 6 s on 4 vCPUs (AMD EPYC).", "Our DFT code, r²SCAN DFPT Γ-point phonons, permittivity and Born charges with their ground state (5 atoms, 128 k-points, 128-point k-mesh for the density and further k-points of its own for the field's response): 19 s on 4 vCPUs (AMD EPYC).", "pydefect, finite-size charge corrections, 28 runs: 2 to 4 s each on 4 vCPUs, summing to 74 s.", "Our DFT code, DD-RSH-CAM single point of a supercell, 2 runs (1 k-point): 2.1 min (60 atoms) and 2.3 min (61 atoms) on 4 vCPUs (Intel Xeon).", "Our DFT code, DD-RSH-CAM further relaxation of a supercell's atoms, 4 runs (1 k-point): from 13 min (60 atoms, 4 steps) to 2.6 h (61 atoms, spin-polarised, 8 steps) on 4 vCPUs (Intel Xeon), summing to 5.0 h.", "Its runs, timed or not, include those on the perfect crystal, and the semilocal search for the defect's structures."]}}